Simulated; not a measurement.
{"formula": "Bi2MgRhO6", "space_group": "P2_1/c", "property": "orbital make-up of the electronic states", "method": {"name": "r²SCAN, with Löwdin's projections of the states", "program": "our DFT code", "known_error": "In our tests on 61 crystals, our DFT code and VASP agreed within 0.05 eV on a centre and 1 point on a share nine times in ten, but another choice of orbitals often changes a share by 10 to 60% of itself, and typically moves a centre by 0.1 eV, or by 0.3 for an early metal's d and 0.7 for a metal's p."}, "notes": ["Our DFT code projects the states on free atoms' orbitals, made orthogonal by Löwdin's method, and our own script averages over energy, so counts and shares are approximate.", "A shell's centre is the mean energy of the middle 80% of its filled states, over all its element's atoms, and its marks are the means around their 10% and 90% points. Its count includes its share of the bonds, so a formally empty shell has one too.", "What a shell has below the lowest energy that is counted, as in the 2s bands of N, O and F, is left out, so its count can be short.", "Energies are from the Fermi level, and states are counted down to −12 eV, or −17 for Bi 6s. A shell may have gaps between its marks, so its centre is a mean and needn't be a level. Weight in a distant band can pull a mark far out, and the centre too.", "Densities of states are of both spins, and are converged to about 5%, except beside narrow peaks and in dips. Those at the Fermi level are averaged over about 0.1 eV, so beside a steep edge they take in its tail.", "The rest of the states lies in shells that aren't named, such as most elements' outer s, or in no orbital, as between the atoms. Most metals' empty p shells aren't projected on, so their neighbours' counts and shares take in part of that weight.", "These states are calculated without spin–orbit coupling, which would split Bi 6p.", "The remaining notes are on the crystal's structure and ground state.", "Without a U, r²SCAN can turn an insulating oxide or halide with moments into a metal.", "The magnetic orders were compared without spin–orbit coupling, which is strong on Rh, and can change which is lowest.", "r²SCAN can give a metal moments that are too large, or that the real one lacks, and can choose the wrong order."], "values": {"filled_shells": {"Bi 6s": {"electrons_per_atom": 1.8, "centre_eV": -9.04, "lower_mark_eV": -10.8, "upper_mark_eV": -1.7}, "Bi 6p": {"electrons_per_atom": 1.3, "centre_eV": -4.55, "lower_mark_eV": -6.4, "upper_mark_eV": -1.5}, "Rh 4d": {"electrons_per_atom": 7.1, "centre_eV": -3.12, "lower_mark_eV": -6.2, "upper_mark_eV": -0.4}, "O 2p": {"electrons_per_atom": 5.0, "centre_eV": -3.66, "lower_mark_eV": -6.2, "upper_mark_eV": -1.4}}, "states_at_the_fermi_level_per_eV_per_atom": 0.23, "mean_states_per_eV_per_atom_in_ranges_from_the_fermi_level": {"−1.5 to 0 eV": 0.44, "−0.3 to 0 eV": 0.45, "0 to 0.3 eV": 0.28, "0 to 1.5 eV": 0.067}, "shares_at_the_fermi_level_percent": {"O 2p": 46, "Rh 4d": 44, "Bi 6s": 4, "Bi 6p": 3, "the rest": 2}, "states_at_the_fermi_level_per_eV_per_atom_of_its_element": {"Bi 6s": 0.05, "Bi 6p": 0.039, "Rh 4d": 0.99, "O 2p": 0.18}}, "structure": {"cell": {"a": 5.443, "b": 5.738, "c": 9.454, "beta": 124.16}, "sites": [["Bi", "4e", 0.2392, 0.0623, 0.7329], ["Mg", "2a", 0, 0, 0], ["Rh", "2d", 0.5, 0, 0.5], ["O", "4e", 0.1548, 0.0378, 0.2555], ["O", "4e", 0.2117, 0.6815, 0.0295], ["O", "4e", 0.3609, 0.2177, 0.059]], "relaxed_in": "r²SCAN", "starting_structure": "a calculated one from the Alexandria database"}, "ground_state": {"method": "r²SCAN", "program": "our DFT code", "energy_above_hull_meV_per_atom": 40, "magnetic_order": "ferromagnetic"}, "notes_on_the_results": {"notes": ["Within 1.5 eV of the Fermi level the density of states, per eV and atom and averaged over about 0.1 eV, is highest (0.59) at −0.25 eV. Within 1.5 eV of the Fermi level it is lowest (0.000) at +1.10 eV."]}, "run_times": {"this_property": ["Our DFT code, r²SCAN single point with density of states (20 atoms, 210 k-points, 1,296-point k-mesh for the density of states, spin-polarised): 3.0 min on 16 vCPUs (AMD EPYC)."]}}